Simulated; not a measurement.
{"formula": "SrPbCdCl6", "space_group": "P4_2nm", "property": "electric field gradients and quadrupole couplings", "method": {"name": "r²SCAN+rVV10", "program": "dft", "known_error": "In our tests on 74 crystals, 83 quadrupole couplings of various elements lay typically 10% from the measured ones, and within 25% four times in five, though small ones can be far off."}, "notes": ["The gradients are for atoms at rest. Vzz is the tensor's principal value of largest size. A coupling is the size of eQVzz/h, for the isotope's tabulated quadrupole moment Q (Stone, IAEA, INDC(NDS)-0833, 2021). A site's number counts its element's sites in the structure's order.", "Spin–orbit coupling is left out, which can move the gradients at and beside Pb. In our tests it moved some heavy elements' by next to nothing, and Bi's in Bi₂Se₃ by over half.", "We haven't compared a gradient at Pb with measurement, so the known error doesn't cover it.", "The remaining notes are on the crystal's structure and ground state.", "Without spin–orbit coupling, the gap in r²SCAN+rVV10 of a halide of Tl or Pb is typically about 10% too narrow.", "With spin–orbit coupling a gap in r²SCAN+rVV10 is usually too narrow, so it needn't be nearer the real one than the gap without."], "caution": "Some of these results are doubtful; see the notes after them.", "structure": {"cell": {"a": 6.511, "c": 12.778}, "sites": [["Sr", "2a", 0, 0, 0], ["Pb", "2a", 0, 0, 0.3321], ["Cd", "2a", 0, 0, 0.6663], ["Cl", "4c", 0.1898, 0.1898, 0.5124], ["Cl", "4c", 0.1896, 0.1896, 0.8199], ["Cl", "4c", 0.2122, 0.2122, 0.1658]], "relaxed_in": "r²SCAN+rVV10", "starting_structure": "a calculated one from the Alexandria database"}, "values": {"sites": {"Sr": {"Vzz_1e21_V_per_m2": 2.2, "asymmetry": 0.55, "isotope": "87Sr", "quadrupole_coupling_size_MHz": 16.2, "highest_NQR_line_MHz": 2.63}, "Pb": {"Vzz_1e21_V_per_m2": 5.2, "asymmetry": 0.79}, "Cd": {"Vzz_1e21_V_per_m2": -1.87, "asymmetry": 0.08}, "Cl1": {"Vzz_1e21_V_per_m2": -7.1, "asymmetry": 0.68, "Vzz_axis": "at right angles to c", "isotope": "35Cl", "quadrupole_coupling_size_MHz": 14.0, "highest_NQR_line_MHz": 7.54}, "Cl2": {"Vzz_1e21_V_per_m2": 7.86, "asymmetry": 0.83, "Vzz_axis": "at 14° to its shortest bond (to Cd)", "isotope": "35Cl", "quadrupole_coupling_size_MHz": 15.5, "highest_NQR_line_MHz": 8.6}, "Cl3": {"Vzz_1e21_V_per_m2": 8.51, "asymmetry": 0.87, "Vzz_axis": "at 14° to its shortest bond (to Cd)", "isotope": "35Cl", "quadrupole_coupling_size_MHz": 16.8, "highest_NQR_line_MHz": 9.41}}}, "ground_state": {"method": "r²SCAN+rVV10", "program": "dft", "energy_above_hull_meV_per_atom": 71, "magnetic_order": "none"}, "notes_on_the_results": {"notes": ["By Löwdin's projections, Cl1's p orbital along the axis of Vzz holds 1.93 electrons, and the two across it 1.81 each on average; Cl2's p orbital along the axis of Vzz holds 1.78 electrons, and the two across it 1.89 each on average; Cl3's p orbital along the axis of Vzz holds 1.78 electrons, and the two across it 1.89 each on average. These counts move charge from anions to cations, so they compare only between sites with like neighbours, and to about 0.03 electron. In our tests an imbalance of under 0.2 electron followed the gradient poorly.", "Where the asymmetry is near 1, Vzz's sign and axis say little."]}, "run_times": {"this_property": ["r²SCAN+rVV10 single point with electric field gradients (18 atoms, 64 k-points): 62 s on 4 vCPUs (Intel Xeon).", "r²SCAN+rVV10 single point (18 atoms, 64 k-points): 84 s on 4 vCPUs (Intel Xeon).", "Together these used 9.7 vCPU-minutes."]}}